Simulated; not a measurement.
{"formula": "YScZn4", "space_group": "Immm", "property": "plasma frequency and Fermi velocity", "method": {"name": "r²SCAN", "program": "The DFT code and BoltzTraP2 26.3.1", "known_error": "In our tests on 28 metals, its plasma frequencies missed the measured ones by 13% in the median and were mostly too high, most of all in the magnets Fe and FeSn, at 1.7 and 2.6 times the measured."}, "notes": ["BoltzTraP2 interpolated the bands from 6141 irreducible k-points. The sums over the Fermi surface are at 300 K, without spin–orbit coupling. The plasma frequency is Drude's, unscreened. All electrons are taken to have one mean free path λ, which isn't calculated. Correlations that make electrons heavier are left out."], "structure": {"cell": {"a": 4.348, "b": 6.757, "c": 7.579}, "sites": [["Y", "2a", 0, 0, 0], ["Sc", "2d", 0.5, 0, 0.5], ["Zn", "8l", 0, 0.2366, 0.3338]], "relaxed_in": "r²SCAN", "starting_structure": "a calculated one from the Alexandria database"}, "values": {"plasma_frequency_eV": 4.96, "rms_fermi_velocity_1e5_m_per_s": 5.56, "resistivity_times_mean_free_path_1e-16_ohm_m2": 11.7, "lowest_plasma_frequency_eV": 4.41, "highest_plasma_frequency_eV": 5.7, "resistivity_times_mean_free_path_along_best_axis_1e-16_ohm_m2": 8.18, "resistivity_times_mean_free_path_along_worst_axis_1e-16_ohm_m2": 15.6}, "ground_state": {"method": "r²SCAN", "program": "dft", "energy_above_hull_meV_per_atom": 32, "magnetic_order": "none"}, "notes_on_the_results": {"notes": ["The plasma frequency is 5.70 eV along b, 4.66 along a and 4.41 along c, with a root mean square of 4.96. On their own k-mesh, these sums have 0.57 states per eV and atom at the Fermi level.", "The resistivity times λ is 8.18 × 10⁻¹⁶ Ω m² along b, 14.5 along a and 15.6 along c, with a harmonic mean of 11.7.", "The remaining notes are on the crystal's structure and ground state.", "The crystal lies 32 meV per atom above another structure of this formula, one built by analogy with a form of YMgZn₄, in space group P6/mmm."]}, "run_times": {"this_property": ["r²SCAN single point with band energies (6 atoms, 500 k-points, bands at 112 k-points): 14 s on 4 vCPUs (Intel Xeon).", "r²SCAN single point with band energies, 9 runs (6 atoms, 500 k-points): from 4 s (bands at 317 k-points) to 35 s (bands at 2,178 k-points) on 16 vCPUs, summing to 1.8 min.", "BoltzTraP2, band interpolation and Boltzmann transport, 4 runs (6 atoms, 5 bands): from 8 s (112 irreducible k-points) to 35 s (2,178 irreducible k-points) on 4 vCPUs (AMD EPYC), summing to 64 s.", "BoltzTraP2, band interpolation and Boltzmann transport (6 atoms, 5 bands, 6,141 irreducible k-points): 2.0 min on 32 vCPUs (AMD EPYC).", "Together these used 99 vCPU-minutes."]}}